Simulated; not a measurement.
{"series": "on α-cristobalite SiO₂(101) with 4.9 single silanols per nm²: first Hf(NEtMe)₄ binds at O–H and loses NEtMe as HNEtMe; and in this step the radical R takes a hydrogen from the grafted group's NEtMe", "what_changes": "the radical R", "about": "These values are gathered from the members' own records, and the series may have further members that aren't given here. A pair of members is compared in the methods that have both. The methods disagree on it if two put it in opposite orders, each by more than any stated margin, and it's otherwise too close to tell if one is within that margin. Signs are counted likewise. A percentage is null where the mean size is within the margin. Agreement between methods doesn't show that they're right.", "quantities": [{"quantity": "the largest rise on the whole way from the reactants to the products, any desorption included, in eV", "methods_and_checks": ["Plane-wave PAW DFT on slabs in the DFT code, with no zero-point terms. A learned potential proposed the structures, r²SCAN+rVV10 converged them, and any other method is a single point on those. This sort of step hasn't been checked against measurements. Where 17 of our saddles' energies from the gas were set against experiments, mostly for small molecules on silicon and metals, r²SCAN+rVV10 was off by 0.38 eV on average (70% of their mean size), and too low in 16. On the same structures the error was 0.30 eV (55%) in rev-vdW-DF2, 0.28 eV (51%) in RPBE. RPBE has no dispersion term, so can put a state that dispersion binds, as it does a large adsorbed molecule, far too high. The methods' agreement is therefore also counted without it."], "members": [{"member": "H", "note": "No saddle was found. Its radical was aimed by rule, with no wider search.", "r²SCAN+rVV10": 0.05, "HSE06-D3(BJ)": 0.07, "rev-vdW-DF2": 0.05, "RPBE": 0.0, "ωB97M-V": 0.17}, {"member": "NH₂", "note": "No saddle was found. Its radical was aimed by rule, with no wider search.", "r²SCAN+rVV10": 0.14, "HSE06-D3(BJ)": 0.14, "rev-vdW-DF2": 0.12, "RPBE": 0.0, "ωB97M-V": 0.13}, {"member": "O", "note": "No path was found."}, {"member": "OH", "note": "No path was found."}], "agreement": {"margin": 0.03, "all methods but RPBE": {"on_each_member's_sign": {"agree": 2, "disagree": 0}, "on_each_pair's_order": {"agree": 0, "disagree": 1}}, "all methods": {"on_each_member's_sign": {"agree": 0, "disagree": 0, "too_close_to_tell": 2}, "on_each_pair's_order": {"agree": 0, "disagree": 1}}, "HSE06-D3(BJ) against r²SCAN+rVV10": {"on_each_member's_sign": {"agree": 2, "disagree": 0}, "on_each_pair's_order": {"agree": 1, "disagree": 0}, "mean_difference": 0.01, "mean_absolute_difference_as_percent_of_the_mean_size": 10.5, "mean_absolute_difference_in_changes_between_members_as_percent_of_their_mean_size": 22.2}, "rev-vdW-DF2 against r²SCAN+rVV10": {"on_each_member's_sign": {"agree": 2, "disagree": 0}, "on_each_pair's_order": {"agree": 1, "disagree": 0}, "mean_difference": -0.01, "mean_absolute_difference_as_percent_of_the_mean_size": 10.5, "mean_absolute_difference_in_changes_between_members_as_percent_of_their_mean_size": 22.2}, "ωB97M-V against r²SCAN+rVV10": {"on_each_member's_sign": {"agree": 2, "disagree": 0}, "on_each_pair's_order": {"agree": 0, "disagree": 1}, "mean_difference": 0.055, "mean_absolute_difference_as_percent_of_the_mean_size": 68.4, "mean_absolute_difference_in_changes_between_members_as_percent_of_their_mean_size": 144.4}, "RPBE against r²SCAN+rVV10": {"on_each_member's_sign": {"agree": 0, "disagree": 0, "too_close_to_tell": 2}, "on_each_pair's_order": {"agree": 0, "disagree": 0, "too_close_to_tell": 1}, "mean_difference": -0.095, "mean_absolute_difference_as_percent_of_the_mean_size": 100.0, "mean_absolute_difference_in_changes_between_members_as_percent_of_their_mean_size": 100.0}}}, {"quantity": "the adsorption energy, in eV", "methods_and_checks": ["Plane-wave PAW DFT on slabs in the DFT code, with no zero-point terms. A learned potential proposed the structures, r²SCAN+rVV10 converged them, and any other method is a single point on those. This sort of step hasn't been checked against measurements. Where 17 of our saddles' energies from the gas were set against experiments, mostly for small molecules on silicon and metals, r²SCAN+rVV10 was off by 0.38 eV on average (70% of their mean size), and too low in 16. On the same structures the error was 0.30 eV (55%) in rev-vdW-DF2, 0.28 eV (51%) in RPBE. RPBE has no dispersion term, so can put a state that dispersion binds, as it does a large adsorbed molecule, far too high. The methods' agreement is therefore also counted without it."], "members": [{"member": "H", "note": "Its radical was aimed by rule, with no wider search.", "r²SCAN+rVV10": -0.1, "HSE06-D3(BJ)": 0.03, "rev-vdW-DF2": -0.15, "RPBE": 0.0, "ωB97M-V": 0.17}, {"member": "NH₂", "note": "Its radical was aimed by rule, with no wider search.", "r²SCAN+rVV10": -0.12, "HSE06-D3(BJ)": -0.07, "rev-vdW-DF2": -0.22, "RPBE": -0.04, "ωB97M-V": 0.01}], "agreement": {"margin": 0.03, "all methods but RPBE": {"on_each_member's_sign": {"agree": 0, "disagree": 1, "too_close_to_tell": 1}, "on_each_pair's_order": {"agree": 0, "disagree": 0, "too_close_to_tell": 1}}, "all methods": {"on_each_member's_sign": {"agree": 0, "disagree": 1, "too_close_to_tell": 1}, "on_each_pair's_order": {"agree": 0, "disagree": 0, "too_close_to_tell": 1}}, "HSE06-D3(BJ) against r²SCAN+rVV10": {"on_each_member's_sign": {"agree": 1, "disagree": 0, "too_close_to_tell": 1}, "on_each_pair's_order": {"agree": 0, "disagree": 0, "too_close_to_tell": 1}, "mean_difference": 0.09, "mean_absolute_difference_as_percent_of_the_mean_size": 81.8, "mean_absolute_difference_in_changes_between_members_as_percent_of_their_mean_size": null}, "rev-vdW-DF2 against r²SCAN+rVV10": {"on_each_member's_sign": {"agree": 2, "disagree": 0}, "on_each_pair's_order": {"agree": 0, "disagree": 0, "too_close_to_tell": 1}, "mean_difference": -0.075, "mean_absolute_difference_as_percent_of_the_mean_size": 68.2, "mean_absolute_difference_in_changes_between_members_as_percent_of_their_mean_size": null}, "ωB97M-V against r²SCAN+rVV10": {"on_each_member's_sign": {"agree": 0, "disagree": 1, "too_close_to_tell": 1}, "on_each_pair's_order": {"agree": 0, "disagree": 0, "too_close_to_tell": 1}, "mean_difference": 0.2, "mean_absolute_difference_as_percent_of_the_mean_size": 181.8, "mean_absolute_difference_in_changes_between_members_as_percent_of_their_mean_size": null}, "RPBE against r²SCAN+rVV10": {"on_each_member's_sign": {"agree": 1, "disagree": 0, "too_close_to_tell": 1}, "on_each_pair's_order": {"agree": 0, "disagree": 0, "too_close_to_tell": 1}, "mean_difference": 0.09, "mean_absolute_difference_as_percent_of_the_mean_size": 81.8, "mean_absolute_difference_in_changes_between_members_as_percent_of_their_mean_size": null}}}, {"quantity": "the reaction energy, in eV", "methods_and_checks": ["Plane-wave PAW DFT on slabs in the DFT code, with no zero-point terms. A learned potential proposed the structures, r²SCAN+rVV10 converged them, and any other method is a single point on those. This sort of step hasn't been checked against measurements. Where 17 of our saddles' energies from the gas were set against experiments, mostly for small molecules on silicon and metals, r²SCAN+rVV10 was off by 0.38 eV on average (70% of their mean size), and too low in 16. On the same structures the error was 0.30 eV (55%) in rev-vdW-DF2, 0.28 eV (51%) in RPBE. RPBE has no dispersion term, so can put a state that dispersion binds, as it does a large adsorbed molecule, far too high. The methods' agreement is therefore also counted without it."], "members": [{"member": "H", "note": "Its radical was aimed by rule, with no wider search.", "r²SCAN+rVV10": -0.75, "HSE06-D3(BJ)": -0.57, "rev-vdW-DF2": -0.87, "RPBE": -0.86, "ωB97M-V": -0.54}, {"member": "NH₂", "note": "Its radical was aimed by rule, with no wider search.", "r²SCAN+rVV10": -0.89, "HSE06-D3(BJ)": -0.89, "rev-vdW-DF2": -1.02, "RPBE": -1.0, "ωB97M-V": -0.83}, {"member": "O", "r²SCAN+rVV10": -0.76, "HSE06-D3(BJ)": -0.59, "rev-vdW-DF2": -0.8, "RPBE": -0.83, "ωB97M-V": -0.49}, {"member": "OH", "r²SCAN+rVV10": -1.32, "HSE06-D3(BJ)": -1.27, "rev-vdW-DF2": -1.47, "RPBE": -1.43, "ωB97M-V": -1.21}], "agreement": {"margin": 0.03, "all methods but RPBE": {"on_each_member's_sign": {"agree": 4, "disagree": 0}, "on_each_pair's_order": {"agree": 5, "disagree": 0, "too_close_to_tell": 1}}, "all methods": {"on_each_member's_sign": {"agree": 4, "disagree": 0}, "on_each_pair's_order": {"agree": 5, "disagree": 0, "too_close_to_tell": 1}}, "HSE06-D3(BJ) against r²SCAN+rVV10": {"on_each_member's_sign": {"agree": 4, "disagree": 0}, "on_each_pair's_order": {"agree": 5, "disagree": 0, "too_close_to_tell": 1}, "mean_difference": 0.1, "mean_absolute_difference_as_percent_of_the_mean_size": 10.8, "mean_absolute_difference_in_changes_between_members_as_percent_of_their_mean_size": 35.9}, "rev-vdW-DF2 against r²SCAN+rVV10": {"on_each_member's_sign": {"agree": 4, "disagree": 0}, "on_each_pair's_order": {"agree": 5, "disagree": 0, "too_close_to_tell": 1}, "mean_difference": -0.11, "mean_absolute_difference_as_percent_of_the_mean_size": 11.8, "mean_absolute_difference_in_changes_between_members_as_percent_of_their_mean_size": 18.5}, "ωB97M-V against r²SCAN+rVV10": {"on_each_member's_sign": {"agree": 4, "disagree": 0}, "on_each_pair's_order": {"agree": 5, "disagree": 0, "too_close_to_tell": 1}, "mean_difference": 0.163, "mean_absolute_difference_as_percent_of_the_mean_size": 17.5, "mean_absolute_difference_in_changes_between_members_as_percent_of_their_mean_size": 39.7}, "RPBE against r²SCAN+rVV10": {"on_each_member's_sign": {"agree": 4, "disagree": 0}, "on_each_pair's_order": {"agree": 5, "disagree": 0, "too_close_to_tell": 1}, "mean_difference": -0.1, "mean_absolute_difference_as_percent_of_the_mean_size": 10.8, "mean_absolute_difference_in_changes_between_members_as_percent_of_their_mean_size": 6.5}}}]}